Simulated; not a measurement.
{"formula": "Cd3Se2S", "space_group": "Cc", "property": "band gap", "method": {"name": "HSE06, without phonons or spin–orbit coupling, but for the values that name the coupling", "program": "dft", "known_error": "In our tests on 150 semiconductors to which it gave 1 to 4 eV, HSE06 missed the measured gap by 0.3 eV on average, and was up to about 1 eV too narrow in ionic ones."}, "notes": ["In our tests on 16 gaps under 4 eV, HSE06 with the coupling was 0.2 eV narrower than measured on average, and it can be 1 eV narrower in an ionic crystal."], "structure": {"cell": {"a": 7.368, "b": 12.767, "c": 7.364, "beta": 109.43}, "sites": [["Cd", "4a", 0, 0.078, 0], ["Cd", "4a", 0.0026, 0.2439, 0.5122], ["Cd", "4a", 0.0157, 0.4164, 0.0129], ["Se", "4a", 0.3803, 0.084, 0.1331], ["Se", "4a", 0.3815, 0.2523, 0.6328], ["S", "4a", 0.381, 0.4186, 0.1337]], "relaxed_in": "r²SCAN+rVV10", "starting_structure": "a calculated one from the Alexandria database"}, "values": {"band_gap_eV": 1.69, "gap_type": "direct", "valence_top_at": "Γ", "conduction_bottom_at": "Γ", "least_direct_gap_eV": 1.69, "band_gap_with_spin_orbit_eV": 1.61}, "ground_state": {"method": "r²SCAN+rVV10", "program": "dft", "energy_above_hull_meV_per_atom": 3, "band_gap_eV": 1.16, "magnetic_order": "none"}, "notes_on_the_results": {"notes": ["The gap with spin–orbit coupling is HSE06's, less the 0.08 eV that the coupling takes from the gap in r²SCAN on this structure."]}, "run_times": {"this_property": ["HSE06 single point with band energies (12 atoms, 60 k-points, bands at 1 k-point): 7.3 min on 16 vCPUs (AMD EPYC).", "r²SCAN single point, 2 runs (12 atoms): 22 s (3×3×3 k-mesh) and 56 s (5×5×5 k-mesh) on 4 vCPUs (Intel Xeon).", "r²SCAN single point with band energies (12 atoms, 3×3×3 k-mesh, bands at 78 k-points): 30 s on 16 vCPUs (Intel Xeon).", "r²SCAN single point with band energies (12 atoms, 3×3×3 k-mesh, bands at 11 k-points): 28 s on 4 vCPUs (Intel Xeon).", "r²SCAN+SOC single point with band energies (12 atoms, 3×3×3 k-mesh, with a search for the band edges): 9.9 min on 16 vCPUs (Intel Xeon).", "Together these used 4.8 vCPU-hours.", "Of these, the runs added for a study of the band edges with spin–orbit coupling used 2.9 vCPU-hours."]}}